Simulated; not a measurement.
{"film": "amorphous In–Ga–Zn oxide (In:Ga:Zn = 1:3:2)", "defect": "an oxygen vacancy", "method": "Plane-wave PAW DFT in VASP 6.6.1, with the potentials In_d, Ga_d_GW, Zn, O and H, at 450 eV, in a periodic amorphous cell of about 72 metal atoms, made self-consistent at the one k-point (¼, ¼, ¼). Each run begins with a rough one in PBEsol, which in a charged cell gives a BRMIX warning, as it starts from neutral atoms. Every run is a single point at a structure that r²SCAN relaxed in our DFT code, in a cell that a learned potential had quenched. A defect's structure is a minimum from a search about one site. It needn't be the lowest there, nor its charge the stable one. The cell has one defect for about 100 O, and a uniform background cancels any charge. Its O are matched to the perfect film's by the least movement, which also names any vacant site, and a distance from the defect is from the nearest of that site and its H. r²SCAN and LAK are meta-GGAs, and HSE06 is a screened hybrid. A hyperfine coupling, as ESR or ENDOR sees it, is between the cell's one unpaired electron and a nucleus, with the atoms at rest, scalar relativity and no spin–orbit coupling. It has an isotropic (Fermi contact) part and a dipolar one, and its principal values include both. The core's polarisation is included for O, and left out for the metals. The nuclear g-factors are 5.586 for ¹H, −0.758 for ¹⁷O, 1.231 for ¹¹⁵In, 1.344 for ⁶⁹Ga and 0.350 for ⁶⁷Zn, from PySCF's table. An atom's spin is that within its own sphere, so the atoms' spins add up to less than one, and H's small sphere holds only about 37% of a neutral H atom's. The spread is the share of the atoms over which the spin lies, by the participation ratio of their spins' sizes. The pattern's standard deviation is that in field of all the ESR lines together, resolved splittings included, from the couplings of all the cell's In, Ga and H, taken as those isotopes, over all directions, at a g of 2 and in a much greater field. It isn't one line's width, and where one nucleus gives most of it, ESR may see separate lines. In, Ga and Zn count as bonded to O within 2.65, 2.35 and 2.5 Å, and to H within 2.45, 2.2 and 2.25, and H to O within 1.3.", "film's_making": "The film is modelled by 8 cubic, periodic and stoichiometric cells of 168 atoms, with no surface and no hydrogen of their own. A learned potential cooled each from a melt, at 10 K/ps from 1,900 to 700 K, at no pressure. r²SCAN relaxed the cells to zero pressure, though a cube keeps a shear stress of about 1 GPa, and aged them: it put a vacancy (neutral, and +2) or a proton at each O, or a hydride beside each metal atom, relaxed, undid that and relaxed again, and kept any form that was over 0.04 eV lower with no O–O or metal–metal bond. A wider search can still find lower ones. A sputtered or ALD film isn't made so, and its structure may differ.", "known_errors": "Such a form is almost never the stable one, and many sites have none. Of about 2,100, 99% lay over the mean of the two neighbouring charges in HSE06, and a neutral H atom by 1.7 to 3.2 eV. In eight small radicals in r²SCAN, each element's largest principal values were on average within 3% of those of PySCF with all electrons. In another, whose spin lies in a p orbital of O, r²SCAN's isotropic part there was 50% too large, and HSE06's 4%. At a Zn with spin in its d shell, the core's term that is left out can exceed the isotropic coupling. In six defects' cells in r²SCAN, four k-points moved the largest isotropic coupling by at most 3%, though in three the gap closed, so a larger cell, which wasn't tried, might not hold the electron so. LAK's and HSE06's values are at r²SCAN's structure, and would differ at their own. No second code has repeated a film.", "lab_check": "Against the largest principal values at ten nuclei, of interstitial Zn in ZnSe, H in CaF₂, muonium in MgO and the radicals ZnH, GaO and InO, HSE06's median miss was 5%, with eight within 30%, which passes our bars of 15% and three quarters. r²SCAN's was 5%, and LAK's 6%. But the only Ga and In among them, in GaO and InO, were 46 and 68% too small in HSE06, 30 and 44% in r²SCAN, and 10 and 12% in LAK. We found no measured coupling of a vacancy, or in a film.", "series": "Hyperfine couplings: oxygen vacancies in amorphous In–Ga–Zn oxide (In:Ga:Zn = 1:3:2)", "cell": {"name": "cell 4, site 130", "atoms_with_no_defect": "In12 Ga36 Zn24 O96", "side_Å": 12.92, "film's_density_g/cm³": 5.48}, "charge": "+1", "metals_about_the_vacant_site_in_the_perfect_film": "InGaZn", "atoms_within_4_Å_of_the_defect_or_described_below,_by_their_numbers_in_this_cell,_xyz_in_Å": "the vacant site: 0.00 0.00 0.00; Ga 40: 0.75 -1.02 -1.18; Zn 70: 0.40 1.94 -0.40; O 110: -0.71 -2.08 -0.74; In 9: -1.32 -1.65 1.24; O 140: 0.79 -2.19 1.76; O 74: 2.23 -1.88 -0.36; O 100: -1.45 2.54 0.37; Ga 22: 2.42 -1.08 1.59; O 85: 0.90 -0.46 -2.95; O 105: -2.18 -0.08 2.23; O 135: 1.12 2.80 1.19; O 145: 3.15 0.47 0.91; O 130: 0.21 2.43 -2.29; In 3: -0.84 0.92 -3.22; Zn 68: -2.72 1.59 1.55; O 147: 1.82 0.00 3.06; O 157: -2.11 -0.68 -2.92; O 131: 2.75 2.44 -1.09; Ga 30: -0.70 -3.84 -1.47", "about_this_form": ["A wider search in r²SCAN has since found a lower form at this site and charge."], "electrons": "one more than O²⁻, OH⁻, H⁻ and H₂ need", "spin's_spread": {"r²SCAN": 0.043, "LAK": 0.044, "HSE06": 0.038}, "atom_with_the_most_spin_in_its_sphere": {"r²SCAN": "Ga 40", "LAK": "Ga 40", "HSE06": "Ga 40"}, "nuclei,_which_are_any_H_and_the_atoms_with_the_most_spin_or_contact_density": [{"nucleus": "⁶⁹Ga of atom 40", "neighbours": "O at 1.86, 1.86 and 1.89 Å; nearest metal Ga at 3.08 Å", "from_the_defect_Å": 1.73, "in_the_perfect_film": "O at 1.83, 1.86, 1.86 and 1.91 Å; nearest metal In at 2.99 Å", "moved_from_there_Å": 0.23, "spin_in_s,_p_and_d": {"r²SCAN": "0.079 0.087 0.013", "LAK": "0.079 0.085 0.012", "HSE06": "0.081 0.090 0.015"}, "isotropic_coupling_MHz": {"r²SCAN": 1522, "LAK": 1534, "HSE06": 1533}, "principal_values_MHz": {"r²SCAN": [1460, 1463, 1644], "LAK": [1469, 1470, 1663], "HSE06": [1469, 1471, 1659]}}, {"nucleus": "¹⁷O of atom 85", "neighbours_(and_how_many_O_each_metal_has)": "Ga at 1.86 Å (3 O), Ga at 1.89 Å (4 O), In at 2.24 Å (5 O)", "from_the_defect_Å": 3.12, "in_the_perfect_film": "Ga at 1.86 Å (4 O), Ga at 1.88 Å (4 O), In at 2.22 Å (5 O)", "moved_from_there_Å": 0.07, "spin_in_s,_p_and_d": {"r²SCAN": "0.006 0.071 0.000", "LAK": "0.006 0.072 0.000", "HSE06": "0.006 0.070 0.000"}, "isotropic_coupling_MHz": {"r²SCAN": -48.8, "LAK": -51.5, "HSE06": -48.5}, "principal_values_MHz": {"r²SCAN": [-34.1, -34.5, -77.8], "LAK": [-37.5, -38.0, -78.9], "HSE06": [-33.9, -34.3, -77.5]}}, {"nucleus": "⁶⁷Zn of atom 70", "neighbours": "O at 1.94, 1.97, 2.09 and 2.49 Å; nearest metal In at 2.92 Å", "from_the_defect_Å": 2.02, "in_the_perfect_film": "O at 1.90, 1.97, 2.02 and 2.07 Å; nearest metal In at 2.89 Å", "moved_from_there_Å": 0.27, "spin_in_s,_p_and_d": {"r²SCAN": "0.021 0.034 0.013", "LAK": "0.019 0.034 0.014", "HSE06": "0.024 0.034 0.010"}, "isotropic_coupling_MHz": {"r²SCAN": 93, "LAK": 80, "HSE06": 98}, "principal_values_MHz": {"r²SCAN": [84, 87, 107], "LAK": [71, 74, 96], "HSE06": [90, 93, 113]}}, {"nucleus": "¹⁷O of atom 110", "neighbours_(and_how_many_O_each_metal_has)": "Ga at 1.86 Å (3 O), Ga at 1.91 Å (4 O), In at 2.11 Å (5 O)", "from_the_defect_Å": 2.32, "in_the_perfect_film": "Ga at 1.84 Å (4 O), Ga at 1.86 Å (4 O), In at 2.16 Å (6 O)", "moved_from_there_Å": 0.3, "spin_in_s,_p_and_d": {"r²SCAN": "0.008 0.046 0.000", "LAK": "0.007 0.050 0.000", "HSE06": "0.008 0.044 0.000"}, "isotropic_coupling_MHz": {"r²SCAN": -68.7, "LAK": -68.6, "HSE06": -68.2}, "principal_values_MHz": {"r²SCAN": [-59.1, -59.6, -87.4], "LAK": [-59.2, -59.7, -86.9], "HSE06": [-58.7, -59.3, -86.7]}}, {"nucleus": "⁶⁹Ga of atom 30", "neighbours": "O at 1.80, 1.83, 1.87 and 1.91 Å; nearest metal Zn at 3.05 Å", "from_the_defect_Å": 4.17, "in_the_perfect_film": "O at 1.81, 1.84, 1.85 and 1.87 Å; nearest metal Zn at 2.99 Å", "moved_from_there_Å": 0.23, "spin_in_s,_p_and_d": {"r²SCAN": "0.003 0.005 0.002", "LAK": "0.003 0.005 0.002", "HSE06": "0.003 0.005 0.002"}, "isotropic_coupling_MHz": {"r²SCAN": 56.6, "LAK": 51.4, "HSE06": 51.4}, "principal_values_MHz": {"r²SCAN": [52.3, 52.6, 65.0], "LAK": [46.9, 47.1, 60.3], "HSE06": [47.3, 47.5, 59.3]}}, {"nucleus": "¹¹⁵In of atom 3", "neighbours": "O at 2.06, 2.07, 2.07, 2.24 and 2.36 Å; nearest metal Ga at 3.05 Å", "from_the_defect_Å": 3.46, "in_the_perfect_film": "O at 2.06, 2.07, 2.09, 2.22 and 2.36 Å; nearest metal Ga at 3.05 Å", "moved_from_there_Å": 0.06, "spin_in_s,_p_and_d": {"r²SCAN": "-0.001 -0.002 0.000", "LAK": "-0.002 -0.003 0.000", "HSE06": "-0.001 -0.002 0.000"}, "isotropic_coupling_MHz": {"r²SCAN": -30.7, "LAK": -37.8, "HSE06": -21.7}, "principal_values_MHz": {"r²SCAN": [-29.1, -31.4, -31.6], "LAK": [-36.0, -38.5, -38.9], "HSE06": [-19.9, -22.5, -22.9]}}], "ESR_pattern's_standard_deviation_mT": {"whole": {"r²SCAN": 61.2, "LAK": 61.6, "HSE06": 61.5}, "without_the_nucleus_that_adds_most": {"r²SCAN": 5.8, "LAK": 5.6, "HSE06": 5.0}}, "run_times": ["r²SCAN single point with spin, and hyperfine couplings, in VASP (167 atoms): 2,754 s on 16 vCPUs (AMD EPYC).", "LAK single point with spin, and hyperfine couplings, in VASP (167 atoms): 2,295 s on 16 vCPUs (AMD EPYC).", "HSE06 single point with spin, and hyperfine couplings, in VASP (167 atoms): 3,177 s on 32 vCPUs (Intel Xeon)."]}